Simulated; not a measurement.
{"material": "amorphous SiO₂/largely crystalline HfO₂ with an oxide layer of 75% Pm and 25% Ce", "family": "dipole layers between amorphous silica and largely crystalline hafnia", "design": {"dopant": "Ce", "codopant": "Pm", "share": 75}, "added_cations_1e14_per_cm2": {"Ce": 1.81, "Pm": 5.44}, "method": "Learned potentials made this structure. NEP89 quenched the two films, and PET-MAD relaxed them, and then, with every mass set to 25 u, melted the middle of the stack at 5000 K, held it at 3200 K for 4.5 ps, cooled it to 1400 K in 9 ps and then to 100 K, and relaxed it. r²SCAN in our DFT code at 500 eV (PAW, Γ point, dipole correction) then relaxed it for up to 12 steps, towards 0.12 eV/Å. Atoms tagged 0 stayed where the potentials put them, and those tagged 2 moved as one body. The undoped stacks' and crystalline oxides' values were calculated beforehand in our DFT code, with the same PAW files. A threshold shift is the vacuum step of a blank, which is the same stack with a layer of HfO₂, less this stack's. The learned potential is poor for open 4f shells, so it melted La in place of Pm, and only the DFT relaxation tells the two apart. There Pm is trivalent, with its 4f electrons held in the core, so their levels are left out of the gap.", "check_against_measurements": "This method missed its check: for six elements, differences between mean shifts were 0.32 V off, where 0.25 was allowed and predicting no change gives 0.44. That supports a large change's direction, and not its size. The other quantities are unchecked. No measured shift was compared for Ce. No measured shift was compared for Pm.", "limits": "There is no silicon channel, gate metal or fixed charge, and the layer was put at the interface by hand. The potentials have no explicit long-range electrostatics. PET-MAD's energies favour large dipoles more than r²SCAN's do, so it probably exaggerates differences between layers. The slab's free faces can set its gap. The melt's height is fixed by an assumed volume for each oxide, which the added thickness mostly repeats.", "note": "This is one small glass. Its step scatters from glass to glass by 0.6 to 1.2 V, depending on the layer, so only the mean of many is a prediction. A state's shares are as our DFT code divides it among the atoms, and another division would give other shares.", "caution": "Some of these results are doubtful; see the notes after them.", "zero_of_the_shifts": "The blank only adds HfO₂ to HfO₂, which should shift nothing, yet its vacuum step lies 0.26 ± 0.05 V from that of the stack with no layer, for an unknown cause. So the zero of these shifts is unsure by about that much, and those from the blank were mostly more negative than the measured ones.", "threshold_shift_of_all_cells_V": {"mean": -0.546, "standard_error": 0.064, "cells": 127, "mean_from_the_stack_with_no_layer": -0.279}, "r2SCAN": {"vacuum_step_hafnia_less_silica_eV": -1.234, "slab_gap_eV": 1.455, "highest_filled_state_shares": {"O": 0.94, "Si": 0.0, "Hf": 0.05, "Pm": 0.0, "Ce": 0.01}, "lowest_empty_state_shares": {"O": 0.04, "Si": 0.0, "Hf": 0.0, "Pm": 0.0, "Ce": 0.96}, "threshold_shift_V": -0.694, "largest_force_left_eV_per_angstrom": 0.068, "dopants": {"Ce": {"effective_coordination_number": 6.37, "oxygen_bond_angstrom": 2.312, "share_of_its_oxygens_on_Si": 0.4, "share_of_its_oxygens_on_Hf": 0.67}, "Pm": {"effective_coordination_number": 5.84, "oxygen_bond_angstrom": 2.373, "share_of_its_oxygens_on_Si": 0.59, "share_of_its_oxygens_on_Hf": 0.5}}, "Si_O_Si_bridges": 40, "oxygens_on_one_Si": 16, "O_O_bonds": 0}, "structure_from_the_learned_potentials": {"cell_angstrom": [10.5, 10.5, 29.0], "elements": "O O O O Si O O Si Si Si O O Si O O O O Si Si O O O O O Si Si O Si O O O O O Si Si Si O Si Si Si Si O O O O O O Si O O O O O O O O O O Si Si Si O O Si O O Si O O O Si O O O O O Hf O O Hf O O O O Hf O O O O O O O Hf O Hf O Hf O O Hf O O Hf Hf Hf Hf O Hf Hf O O Hf O O Hf O O O O O O Hf Hf O Hf O O O O O Hf Hf Hf O O Hf O Hf O O Hf O O O O O Pm O Pm Pm O O Ce O O O Pm O O O O Pm Pm Ce O", "tags": "101101000001100010010001011001010111111110001101100101011110111010010001211112222122122111112211122211121112211212122121211121121212222212211222111111111111111111111", "positions_angstrom": [[3.552, 2.517, 13.923], [8.428, 9.501, 7.204], [1.194, 2.714, 9.414], [7.264, 5.847, 10.685], [6.46, 1.243, 5.728], [8.149, 8.066, 12.038], [7.334, 5.438, 5.445], [0.918, 10.482, 6.242], [5.293, 10.36, 7.972], [8.407, 6.592, 5.903], [3.147, 2.494, 5.811], [4.806, 0.089, 13.677], [7.215, 7.511, 10.914], [2.041, 4.934, 5.781], [6.105, 4.55, 7.694], [6.341, 0.931, 7.32], [2.482, 0.451, 12.597], [0.314, 2.493, 8.055], [7.405, 8.448, 7.9], [1.596, 9.702, 10.295], [0.814, 1.424, 6.964], [8.409, 8.034, 5.073], [5.873, 8.886, 7.511], [4.733, 5.134, 10.001], [0.693, 5.272, 6.649], [1.598, 9.682, 11.977], [5.158, 1.712, 11.663], [3.574, 0.929, 5.856], [9.287, 2.164, 8.448], [5.196, 2.676, 9.352], [3.861, 0.274, 7.332], [2.451, 8.299, 12.438], [2.281, 0.068, 5.344], [0.46, 9.381, 9.131], [3.345, 0.882, 13.944], [1.923, 6.704, 12.231], [5.606, 7.308, 11.509], [0.704, 6.37, 9.452], [8.988, 1.377, 9.835], [6.23, 0.442, 14.374], [1.468, 6.385, 16.063], [7.872, 6.982, 7.395], [10.147, 10.115, 5.293], [5.003, 0.852, 5.058], [5.244, 0.056, 9.559], [10.459, 7.837, 9.399], [0.218, 3.897, 7.314], [5.808, 1.42, 10.27], [0.176, 9.631, 12.661], [9.927, 5.966, 5.878], [1.153, 6.205, 7.876], [3.059, 5.792, 12.933], [7.592, 0.254, 5.067], [3.014, 6.636, 15.689], [3.555, 4.084, 7.822], [7.43, 1.258, 10.173], [8.542, 0.504, 16.547], [5.406, 4.624, 12.429], [0.307, 3.535, 10.561], [6.264, 4.364, 6.063], [5.728, 5.657, 11.265], [9.78, 10.459, 9.571], [1.884, 6.466, 10.576], [4.898, 4.13, 8.735], [9.595, 2.475, 10.93], [6.743, 2.852, 5.613], [3.355, 4.049, 6.196], [10.372, 5.006, 9.928], [0.94, 9.397, 7.446], [4.732, 4.597, 5.507], [8.635, 9.6, 5.595], [7.385, 8.347, 9.521], [4.534, 9.525, 22.127], [5.903, 0.803, 16.006], [3.088, 9.294, 18.218], [6.008, 4.448, 20.122], [1.909, 6.01, 19.751], [7.303, 0.778, 23.886], [2.005, 9.523, 21.921], [0.763, 2.525, 23.509], [7.302, 7.781, 23.898], [3.485, 6.102, 18.49], [7.302, 4.274, 23.893], [4.859, 4.279, 23.935], [4.509, 7.85, 18.422], [4.859, 7.773, 23.938], [4.538, 2.527, 22.122], [8.427, 7.702, 20.268], [8.088, 0.806, 20.165], [0.777, 4.29, 19.668], [5.823, 9.919, 18.499], [1.031, 4.932, 15.456], [6.008, 2.526, 23.515], [9.781, 9.524, 22.13], [7.686, 2.3, 15.951], [8.559, 5.849, 17.973], [4.619, 4.349, 18.659], [4.861, 0.778, 23.938], [7.254, 6.034, 21.938], [6.006, 9.525, 23.519], [0.43, 7.608, 15.805], [3.172, 7.856, 20.31], [7.172, 2.726, 19.796], [0.758, 6.026, 23.511], [7.0, 9.546, 16.717], [1.783, 9.487, 19.757], [6.532, 3.976, 16.045], [3.42, 7.775, 22.406], [6.002, 6.026, 23.519], [8.459, 4.287, 20.291], [6.941, 9.491, 14.543], [8.667, 7.777, 22.42], [5.923, 7.67, 19.874], [7.252, 9.527, 21.933], [7.303, 5.978, 19.707], [4.537, 6.027, 22.119], [10.115, 4.279, 23.94], [7.188, 1.677, 14.052], [2.056, 7.778, 23.885], [0.686, 7.676, 19.766], [9.783, 6.029, 22.125], [1.502, 2.36, 19.931], [9.569, 0.734, 18.475], [2.962, 0.886, 20.011], [3.423, 4.276, 22.403], [3.24, 4.131, 20.177], [1.097, 6.144, 17.696], [2.009, 2.528, 21.921], [0.417, 9.709, 18.141], [2.056, 4.272, 23.878], [7.21, 5.943, 16.135], [3.425, 0.776, 22.404], [8.671, 4.278, 22.418], [10.116, 0.777, 23.938], [9.785, 2.529, 22.126], [0.761, 9.523, 23.51], [0.321, 0.739, 20.216], [8.673, 0.777, 22.415], [2.056, 0.773, 23.874], [9.355, 3.147, 15.486], [7.112, 9.317, 19.926], [2.007, 6.032, 21.925], [10.114, 7.774, 23.942], [7.258, 2.531, 21.932], [8.556, 5.854, 14.68], [5.602, 6.198, 14.922], [10.26, 4.087, 17.494], [8.364, 9.433, 18.388], [10.057, 4.465, 13.689], [3.947, 0.872, 17.473], [1.155, 3.726, 11.893], [8.369, 2.538, 18.127], [4.24, 4.499, 15.054], [2.935, 0.33, 15.381], [8.072, 7.884, 16.343], [3.755, 3.614, 16.907], [3.562, 3.364, 11.695], [0.447, 6.547, 12.882], [5.5, 2.425, 18.689], [0.703, 2.032, 18.06], [5.959, 5.925, 17.986], [9.334, 8.237, 13.913], [4.381, 8.036, 14.311], [9.891, 7.798, 17.917], [5.23, 8.4, 16.555]]}, "structure_after_r2SCAN": {"cell_angstrom": [10.5, 10.5, 29.0], "elements": "O O O O Si O O Si Si Si O O Si O O O O Si Si O O O O O Si Si O Si O O O O O Si Si Si O Si Si Si Si O O O O O O Si O O O O O O O O O O Si Si Si O O Si O O Si O O O Si O O O O O Hf O O Hf O O O O Hf O O O O O O O Hf O Hf O Hf O O Hf O O Hf Hf Hf Hf O Hf Hf O O Hf O O Hf O O O O O O Hf Hf O Hf O O O O O Hf Hf Hf O O Hf O Hf O O Hf O O O O O Pm O Pm Pm O O Ce O O O Pm O O O O Pm Pm Ce O", "tags": "101101000001100010010001011001010111111110001101100101011110111010010001211112222122122111112211122211121112211212122121211121121212222212211222111111111111111111111", "positions_angstrom": [[3.752, 2.576, 13.693], [8.428, 9.501, 7.204], [1.253, 2.703, 9.363], [7.265, 5.797, 10.549], [6.46, 1.243, 5.728], [8.354, 7.922, 11.904], [7.334, 5.438, 5.445], [0.918, 10.482, 6.242], [5.293, 10.36, 7.972], [8.407, 6.592, 5.903], [3.147, 2.494, 5.811], [5.012, 0.071, 13.46], [7.316, 7.442, 10.858], [2.041, 4.934, 5.781], [6.105, 4.55, 7.694], [6.341, 0.931, 7.32], [2.688, 0.496, 12.423], [0.314, 2.493, 8.055], [7.405, 8.448, 7.9], [1.74, 9.708, 10.185], [0.814, 1.424, 6.964], [8.409, 8.034, 5.073], [5.873, 8.886, 7.511], [4.734, 5.113, 10.024], [0.693, 5.272, 6.649], [1.828, 9.696, 11.854], [5.255, 1.743, 11.633], [3.574, 0.929, 5.856], [9.287, 2.164, 8.448], [5.178, 2.67, 9.342], [3.861, 0.274, 7.332], [2.748, 8.327, 12.28], [2.281, 0.068, 5.344], [0.518, 9.386, 9.123], [3.581, 0.936, 13.743], [2.19, 6.746, 12.049], [5.731, 7.266, 11.577], [0.761, 6.399, 9.443], [9.045, 1.381, 9.846], [6.493, 0.502, 14.007], [1.774, 6.432, 15.695], [7.872, 6.982, 7.395], [10.147, 10.115, 5.293], [5.003, 0.852, 5.058], [5.278, 0.062, 9.558], [10.498, 7.853, 9.43], [0.218, 3.897, 7.314], [5.868, 1.425, 10.238], [0.424, 9.625, 12.557], [9.927, 5.966, 5.878], [1.153, 6.205, 7.876], [3.307, 5.732, 12.632], [7.592, 0.254, 5.067], [3.3, 6.726, 15.273], [3.555, 4.084, 7.822], [7.483, 1.26, 10.162], [8.859, 0.58, 16.118], [5.561, 4.526, 12.39], [0.408, 3.523, 10.519], [6.264, 4.364, 6.063], [5.786, 5.621, 11.248], [9.856, 10.474, 9.592], [2.054, 6.524, 10.415], [4.898, 4.13, 8.735], [9.684, 2.493, 10.915], [6.743, 2.852, 5.613], [3.355, 4.049, 6.196], [10.467, 5.028, 9.981], [0.94, 9.397, 7.446], [4.732, 4.597, 5.507], [8.635, 9.6, 5.595], [7.383, 8.349, 9.513], [4.901, 9.579, 21.659], [6.215, 0.869, 15.644], [3.44, 9.356, 17.788], [6.358, 4.491, 19.691], [2.261, 6.048, 19.299], [7.67, 0.833, 23.419], [2.372, 9.578, 21.453], [1.13, 2.58, 23.041], [7.67, 7.836, 23.431], [3.828, 6.137, 18.025], [7.67, 4.328, 23.425], [5.226, 4.334, 23.468], [4.835, 7.89, 18.01], [5.226, 7.828, 23.47], [4.905, 2.582, 21.654], [8.793, 7.746, 19.787], [8.467, 0.863, 19.703], [1.117, 4.344, 19.236], [6.157, 10.008, 18.093], [1.342, 4.954, 15.15], [6.375, 2.58, 23.048], [10.148, 9.579, 21.662], [7.988, 2.378, 15.558], [8.908, 5.862, 17.512], [4.977, 4.392, 18.225], [5.228, 0.832, 23.47], [7.621, 6.088, 21.47], [6.373, 9.579, 23.051], [0.701, 7.628, 15.455], [3.545, 7.902, 19.846], [7.536, 2.779, 19.351], [1.125, 6.08, 23.044], [7.324, 9.614, 16.304], [2.123, 9.551, 19.291], [6.795, 4.046, 15.621], [3.787, 7.83, 21.939], [6.369, 6.081, 23.051], [8.817, 4.347, 19.827], [7.233, 9.56, 14.147], [9.034, 7.832, 21.952], [6.287, 7.726, 19.424], [7.62, 9.581, 21.466], [7.643, 6.02, 19.262], [4.904, 6.082, 21.651], [10.482, 4.334, 23.472], [7.434, 1.745, 13.664], [2.423, 7.833, 23.417], [1.056, 7.739, 19.344], [10.15, 6.084, 21.658], [1.853, 2.423, 19.461], [9.927, 0.802, 18.007], [3.333, 0.967, 19.498], [3.79, 4.331, 21.936], [3.59, 4.192, 19.725], [1.405, 6.173, 17.317], [2.376, 2.582, 21.453], [0.747, 9.76, 17.713], [2.423, 4.327, 23.41], [7.544, 5.996, 15.724], [3.792, 0.83, 21.936], [9.038, 4.332, 21.951], [10.483, 0.832, 23.47], [10.152, 2.584, 21.658], [1.128, 9.578, 23.043], [0.693, 0.8, 19.767], [9.04, 0.831, 21.948], [2.423, 0.828, 23.407], [9.636, 3.268, 15.146], [7.465, 9.374, 19.473], [2.374, 6.086, 21.457], [10.481, 7.828, 23.475], [7.625, 2.586, 21.464], [8.838, 5.922, 14.254], [5.914, 6.3, 14.564], [10.573, 4.157, 17.12], [8.698, 9.483, 17.931], [10.405, 4.558, 13.468], [4.368, 0.898, 17.161], [1.345, 3.671, 11.795], [8.714, 2.633, 17.677], [4.594, 4.575, 14.675], [3.204, 0.444, 15.201], [8.382, 7.938, 15.913], [4.11, 3.619, 16.51], [3.67, 3.343, 11.552], [0.734, 6.616, 12.728], [5.868, 2.467, 18.263], [0.993, 2.126, 17.613], [6.299, 5.972, 17.564], [9.598, 8.201, 13.676], [4.72, 8.12, 13.996], [10.204, 7.833, 17.552], [5.546, 8.486, 16.151]]}, "notes_on_the_results": {"known_limit": "Where our DFT code holds a lanthanide's 4f shell in the core, it uses pslibrary's PAW files with an added f projector. That projector was set by agreement with VASP, so a repeat in VASP isn't wholly independent. "}, "run_times": ["melt and quench of 2 cells with the learned potential PET-MAD, 64 runs (165 atoms): 2,588 to 6,067 s each on 4 vCPUs (AMD EPYC, Intel Xeon).", "r²SCAN relaxation in our DFT code, 128 runs (165 atoms): 529 to 2,604 s each on 16 vCPUs (AMD EPYC, Intel Xeon).", "HSE06 single point in our DFT code, 4 runs (165 atoms): 817 to 1,322 s each on 16 vCPUs (AMD EPYC, Intel Xeon)."]}